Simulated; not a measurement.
{"formula": "GaP", "crystal": "GaP", "space_group": "F-43m", "property": "how much a point defect lowers the lattice thermal conductivity", "of": {"defect": "Cr on Ga's site", "site": "4a (0, 0, 0)", "charge": -1, "unpaired_electrons": 4, "guest's_distance_from_that_site_in_r²SCAN_Å": 0.06, "masses_amu": {"Cr": 52.0, "Ga": 69.7}, "1e20_per_cm3_as_percent_of_the_atoms": 0.2}, "series": ["Defects on Ga's site in GaP, at a charge of −1, as scatterers of heat", "Cr on Ga's site in GaP, at each charge, as a scatterer of heat", "Cr on Ga's site in different crystals, at a charge of −1, as a scatterer of heat"], "method": {"programs": "VASP 6.6.1 for the forces, phono3py 4.13 for three-phonon scattering and the Boltzmann equation, FourPhonon 1.3 for four-phonon scattering, and our own scripts for the sum over the three lowest branches, isotope scattering (by Tamura's formula), relaxations, force constants and T-matrix", "steps": ["The defect's spin and starting structure were taken from a separate search of ours in VASP, among several structures. By that search's energies in r²SCAN, set against HSE06's band edges, this is its stable charge for Fermi levels from 1.21 to 1.98 eV above the valence-band top, in a gap of 2.26 eV.", "It was relaxed in r²SCAN in supercells of 64 and 216 sites, and from r²SCAN's structure in HSE06 and in PBEsol in 64, each at that method's own lattice constants, in a uniform background charge, with its spin held. Since one k-point can distort a defect in the small supercell, r²SCAN relaxed it there with 4 symmetric ones, and the force that one alone then leaves was taken out of the other two methods' relaxations. Its distances and stretching constants are given for the large supercell in r²SCAN, and for the small one in the other two. ", "In each of those, force constants were calculated for the guest and its first neighbours, and for any far-moved or spin-bearing atoms and their neighbours, by moves of ±0.02 Å, with symmetry used for equivalent atoms. In r²SCAN's small supercell that was done for the nearest 17 atoms, out to about the second neighbours, and every method takes the outer ones' part from there. HSE06 and PBEsol take the change from the small supercell to the large one from r²SCAN. Further out, to about 11 Å, the change in the force constants comes from the defect's strain and the pure crystal's third-order constants.", "Each phonon's rate of scattering is the T-matrix's, which holds to all orders for one defect in an endless crystal (after Mingo and others, 2010). It's averaged over the defect's orientations, multiplied by the concentration, and added to the phonon's other rates. A rate that is given for a frequency is a weighted mean over the phonons within about 12% of it, each scaled to it as the fourth power (or within about 20% and as the square, for the pure crystal's). So near a sharp resonance it can be far from the rate at that very frequency. Mass and bonds interfere, so their separate parts don't add up to the whole. A resonance here is a frequency at which one scattering channel's phase shift rises through an odd multiple of π/2, where that channel scatters as strongly as it can. It may be sharp or very broad, and is counted only if the shift goes on by at least 0.1π before it falls back. The shifts are found with the crystal's spectrum smoothed over about 0.2% of its highest frequency, so a resonance that needs a sharper feature of that spectrum, such as a flat band's edge, isn't counted. In 200 tests on coarser grids of frequencies and wavevectors, 96% gave the same result within 3%. In the others the lowest resonance moved by up to 60%, or was found on only one grid.", "The pure crystal was relaxed in each method, at 0 K and with no thermal expansion. HSE06's was relaxed in r²SCAN with the hybrid's change in the forces and stress added, as found in a supercell of 64 atoms.", "Its harmonic force constants come from moving each atom by ±0.02 Å, in r²SCAN in a supercell of 216 atoms. HSE06's and PBEsol's are those, plus the method's own difference from r²SCAN in 64 atoms. Each supercell has one k-point, away from Γ, and a cutoff of 420 eV. The host's Ga has its d shell in the PAW core. The dipoles' long-range part has VASP's Born charges in PBEsol, and the electronic permittivity in r²SCAN from our DFT code. It's multiplied by 1.02 in HSE06 and 0.89 in PBEsol, as fitted to their distant force constants.", "Its third- and fourth-order constants were fitted to the forces in small, randomly shaken supercells, in r²SCAN and in PBEsol. HSE06 has no fit of its own. It takes r²SCAN's, with the third order multiplied by 1.01, the ratio of the two methods' cubic forces in one shaken supercell.", "The conductivity is the lattice's alone, with three-phonon, four-phonon and natural isotope scattering, and is a mean over directions unless one is named. Relaxation times were summed over a mesh of 29,791 wavevectors, except in the three lowest branches, which our own script summed over 6,000 distinct ones that crowd towards Γ. There the three- and four-phonon rates are interpolated, with the three-phonon ones near Γ calculated on meshes two and four times as fine. For longer waves than were calculated, both are taken to fall as the square of the frequency. What the full solution of the Boltzmann equation adds to the relaxation times' result was taken from a mesh of 9,261 wavevectors, and the tunnelling between branches was added."], "known_error": "This method missed our pass mark against measurements at 300 K. For 11 impurities that give few free carriers, r²SCAN's added thermal resistivity is typically off by a factor of 1.6, either way, where the mark was 1.5. The worst three are off by 2.5 to 3, and the conductivity itself typically by 22%. Of 21 pairs of their samples that differ clearly, 15 are in the right order. A twelfth impurity gave no result. It's much worse for dopants that give free carriers. For five in Si, 3C-SiC and GaN, the measured added resistivity is typically four times r²SCAN's, and can be far more, probably because the carriers' own scattering is left out. So these values aren't those of a crystal with that many free carriers. The change in the force constants is cut off beyond the nearest atoms, in every method alike. Against r²SCAN's own forces for a frozen sound wave, on ten dopants, that put the bonds' part of the scattering off by about 10% in the middle of the acoustic band, and by a typical factor of 1.5 (2.7 at worst) at the lowest frequencies tested, either way. Against published calculations of 12 defects, r²SCAN's added resistivity is within 40% for nine. For three shallow dopants it's about two to four times smaller than theirs, which we haven't explained."}, "results": {"r²SCAN": {"mean_conductivity_at_300_K_without_free_carriers_W_per_m_K": {"pure": 103, "1e17 per cm³": 100, "1e18 per cm³": 86.8, "1e19 per cm³": 54.2, "1e20 per cm³": 23.4, "1e21 per cm³": 7.76}, "defects_per_cm3_that_lower_it_by": {"a tenth": 5.4e+17, "half": 1.2e+19}, "with_1e20_defects_per_cm3": {"fall_at_300_K_percent": 77, "added_thermal_resistivity_at_300_K_m_K_per_kW": 33, "conductivity_at_300_K_with_part_of_the_scattering_W_per_m_K": {"the change of mass alone": 94.4, "the change of the bonds alone": 23.2}, "other_conductivities_W_per_m_K": {"at 200 K": {"pure": 173, "with_defects": 30.8}, "at 400 K": {"pure": 71.1, "with_defects": 19.2}, "at 600 K": {"pure": 42.1, "with_defects": 14.4}, "with boundaries that limit free paths to 20 nm, at 300 K": {"pure": 8.03, "with_defects": 6.03}, "with boundaries that limit free paths to 100 nm, at 300 K": {"pure": 22.3, "with_defects": 11.4}, "with boundaries that limit free paths to 1000 nm, at 300 K": {"pure": 58.9, "with_defects": 16.2}}, "below_which_half_of_the_heat_is_carried_by_relaxation_times_at_300_K": {"frequency_THz": {"pure": 2.1}, "free_path_nm": {"pure": 770}}, "mean_scattering_rates_of_phonons_at_300_K_per_ns": {"0.5 THz": {"by_the_defects": 1.0, "by_their_mass_alone": 0.00059, "by_their_bonds_alone": 1.0, "in_the_pure_crystal": 0.77}, "1 THz": {"by_the_defects": 75, "by_their_mass_alone": 0.01, "by_their_bonds_alone": 77, "in_the_pure_crystal": 5.0}, "1.5 THz": {"by_the_defects": 210, "by_their_mass_alone": 0.063, "by_their_bonds_alone": 200, "in_the_pure_crystal": 3.6}, "2 THz": {"by_the_defects": 140, "by_their_mass_alone": 0.27, "by_their_bonds_alone": 140, "in_the_pure_crystal": 3.9}, "3 THz": {"by_the_defects": 65, "by_their_mass_alone": 3.9, "by_their_bonds_alone": 69, "in_the_pure_crystal": 28}, "4 THz": {"by_the_defects": 45, "by_their_mass_alone": 9.5, "by_their_bonds_alone": 47, "in_the_pure_crystal": 160}}}, "lowest_resonance": {"frequency_THz": 1.3}, "the_guest's_neighbours": [{"to": "1 P", "distance_Å": 2.37, "stretching_constant_eV_per_Å2": 6.8}, {"to": "3 P", "distance_Å": 2.38, "stretching_constant_eV_per_Å2": 6.3}], "Ga's_neighbours_in_the_pure_crystal": [{"to": "4 P", "distance_Å": 2.37, "stretching_constant_eV_per_Å2": 6.4}], "principal_stiffnesses_against_moving_that_atom_alone_eV_per_Å2": {"Cr": [9.3, 10.3, 10.4], "Ga in the pure crystal": [10.9, 10.9, 10.9]}}, "HSE06": {"mean_conductivity_at_300_K_without_free_carriers_W_per_m_K": {"pure": 113, "1e17 per cm³": 111, "1e18 per cm³": 99.1, "1e19 per cm³": 64.7, "1e20 per cm³": 30.7, "1e21 per cm³": 11.9}, "defects_per_cm3_that_lower_it_by": {"a tenth": 7.6e+17, "half": 1.6e+19}, "with_1e20_defects_per_cm3": {"fall_at_300_K_percent": 73, "added_thermal_resistivity_at_300_K_m_K_per_kW": 24, "conductivity_at_300_K_with_part_of_the_scattering_W_per_m_K": {"the change of mass alone": 103, "the change of the bonds alone": 30.6}, "other_conductivities_W_per_m_K": {"at 200 K": {"pure": 189, "with_defects": 42.4}, "at 400 K": {"pure": 78.3, "with_defects": 24.7}, "at 600 K": {"pure": 46.7, "with_defects": 18.1}, "with boundaries that limit free paths to 20 nm, at 300 K": {"pure": 8.41, "with_defects": 6.42}, "with boundaries that limit free paths to 100 nm, at 300 K": {"pure": 23.6, "with_defects": 12.7}, "with boundaries that limit free paths to 1000 nm, at 300 K": {"pure": 63.2, "with_defects": 19.4}}, "below_which_half_of_the_heat_is_carried_by_relaxation_times_at_300_K": {"frequency_THz": {"pure": 2.1}, "free_path_nm": {"pure": 840}}, "mean_scattering_rates_of_phonons_at_300_K_per_ns": {"0.5 THz": {"by_the_defects": 0.2, "by_their_mass_alone": 0.00057, "by_their_bonds_alone": 0.2, "in_the_pure_crystal": 0.75}, "1 THz": {"by_the_defects": 5.6, "by_their_mass_alone": 0.01, "by_their_bonds_alone": 5.6, "in_the_pure_crystal": 4.4}, "1.5 THz": {"by_the_defects": 94, "by_their_mass_alone": 0.06, "by_their_bonds_alone": 96, "in_the_pure_crystal": 3.4}, "2 THz": {"by_the_defects": 120, "by_their_mass_alone": 0.26, "by_their_bonds_alone": 120, "in_the_pure_crystal": 3.5}, "3 THz": {"by_the_defects": 66, "by_their_mass_alone": 3.7, "by_their_bonds_alone": 69, "in_the_pure_crystal": 24}, "4 THz": {"by_the_defects": 37, "by_their_mass_alone": 9.5, "by_their_bonds_alone": 40, "in_the_pure_crystal": 120}}}, "lowest_resonance": {"frequency_THz": 1.8}, "the_guest's_neighbours": [{"to": "4 P", "distance_Å": 2.4, "stretching_constant_eV_per_Å2": 6.3}], "Ga's_neighbours_in_the_pure_crystal": [{"to": "4 P", "distance_Å": 2.37, "stretching_constant_eV_per_Å2": 6.7}], "principal_stiffnesses_against_moving_that_atom_alone_eV_per_Å2": {"Cr": [8.7, 10.3, 10.3], "Ga in the pure crystal": [11.3, 11.3, 11.3]}}, "PBEsol": {"mean_conductivity_at_300_K_without_free_carriers_W_per_m_K": {"pure": 98.3, "1e17 per cm³": 96.5, "1e18 per cm³": 86.0, "1e19 per cm³": 54.9, "1e20 per cm³": 22.5, "1e21 per cm³": 7.32}, "defects_per_cm3_that_lower_it_by": {"a tenth": 7.4e+17, "half": 1.4e+19}, "with_1e20_defects_per_cm3": {"fall_at_300_K_percent": 77, "added_thermal_resistivity_at_300_K_m_K_per_kW": 34, "conductivity_at_300_K_with_part_of_the_scattering_W_per_m_K": {"the change of mass alone": 89.6, "the change of the bonds alone": 22.6}, "other_conductivities_W_per_m_K": {"at 200 K": {"pure": 168, "with_defects": 29.2}, "at 400 K": {"pure": 66.4, "with_defects": 18.7}, "at 600 K": {"pure": 38.3, "with_defects": 14.1}, "with boundaries that limit free paths to 20 nm, at 300 K": {"pure": 8.13, "with_defects": 6.0}, "with boundaries that limit free paths to 100 nm, at 300 K": {"pure": 22.0, "with_defects": 11.2}, "with boundaries that limit free paths to 1000 nm, at 300 K": {"pure": 56.3, "with_defects": 15.9}}, "below_which_half_of_the_heat_is_carried_by_relaxation_times_at_300_K": {"frequency_THz": {"pure": 2.0}, "free_path_nm": {"pure": 760}}, "mean_scattering_rates_of_phonons_at_300_K_per_ns": {"0.5 THz": {"by_the_defects": 3.6, "by_their_mass_alone": 0.00071, "by_their_bonds_alone": 3.6, "in_the_pure_crystal": 0.88}, "1 THz": {"by_the_defects": 470, "by_their_mass_alone": 0.013, "by_their_bonds_alone": 470, "in_the_pure_crystal": 3.4}, "1.5 THz": {"by_the_defects": 110, "by_their_mass_alone": 0.082, "by_their_bonds_alone": 110, "in_the_pure_crystal": 3.5}, "2 THz": {"by_the_defects": 100, "by_their_mass_alone": 0.4, "by_their_bonds_alone": 110, "in_the_pure_crystal": 5.6}, "3 THz": {"by_the_defects": 66, "by_their_mass_alone": 6.6, "by_their_bonds_alone": 64, "in_the_pure_crystal": 32}, "4 THz": {"by_the_defects": 44, "by_their_mass_alone": 13, "by_their_bonds_alone": 47, "in_the_pure_crystal": 110}}}, "lowest_resonance": {"frequency_THz": 0.97}, "the_guest's_neighbours": [{"to": "3 P", "distance_Å": 2.33, "stretching_constant_eV_per_Å2": 7.1}, {"to": "1 P", "distance_Å": 2.35, "stretching_constant_eV_per_Å2": 6.6}], "Ga's_neighbours_in_the_pure_crystal": [{"to": "4 P", "distance_Å": 2.37, "stretching_constant_eV_per_Å2": 6.5}], "principal_stiffnesses_against_moving_that_atom_alone_eV_per_Å2": {"Cr": [9.9, 9.9, 12.0], "Ga in the pure crystal": [10.6, 10.6, 10.6]}}}, "agreement": "At 300 K, 1e20 of these defects per cm³ lower the mean conductivity by 77% in r²SCAN, 73% in HSE06 and 77% in PBEsol. So the methods roughly agree on the added resistivity, whose largest value is 1.44 times the smallest. Beside that of the Ga that it replaces, the guest's mean stiffness is 9% lower in r²SCAN, 13% lower in HSE06 and the same in PBEsol. In every method the change of the bonds alone scatters more than that of mass. The lowest resonance is at 1.3 THz in r²SCAN, 1.8 THz in HSE06 and 0.97 THz in PBEsol.", "structure": {"host": {"cell_in_Å": {"r²SCAN": {"a": 5.467}, "HSE06": {"a": 5.463}, "PBEsol": {"a": 5.474}}, "sites_in_r²SCAN": [["Ga", "4a", 0.0, 0.0, 0.0], ["P", "4c", 0.25, 0.25, 0.25]], "starting_structure": "a measured one from the Crystallography Open Database"}, "the_guest's_place_in_r²SCAN_as_fractions_of_the_cell": [0.006, 0.994, 0.006], "nearby_atoms_in_r²SCAN_in_Å_from_the_guest_with_x_along_a_and_y_in_the_plane_of_a_and_b": [["Cr", 0.0, 0.0, 0.0], ["P", -1.34, 1.38, -1.38], ["P", 1.32, 1.46, 1.34], ["P", 1.31, -1.34, -1.46], ["P", -1.44, -1.35, 1.35], ["Ga", 2.67, 0.07, 2.68], ["Ga", 2.67, -2.68, -0.07], ["Ga", -0.07, -2.7, 2.7], ["Ga", 2.7, 2.78, -0.01], ["Ga", -2.76, -2.71, 0.0], ["Ga", -2.73, 0.04, -2.74], ["Ga", 2.7, 0.01, -2.78], ["Ga", -2.73, 2.74, -0.04], ["Ga", -2.76, 0.0, 2.71], ["Ga", -0.01, -2.72, -2.79], ["Ga", -0.01, 2.79, 2.72], ["Ga", -0.04, 2.76, -2.76]]}, "notes": {"on all the methods": ["These values are for this defect alone, spread at random, with no clusters or precipitates. The higher concentrations may be far more than the crystal can dissolve.", "A charged defect comes with free carriers or with other defects that balance its charge, and their own scattering is left out, as is any heat that carriers conduct. For a shallow dopant, the free carriers can scatter more than the dopant does.", "The charge's pull on the ions is included only within the supercell. In 16 tests in r²SCAN, carrying it on to 11 Å by Coulomb's law typically raised the added resistivity by about 10% (from −4 to +21%), so it's probably a little low here, unless other charges screen that pull. The rates at the lowest frequencies typically rose by half, and at most nearly threefold, while some others fell. In 56 more tests it moved the lowest resonance by over 10% in about a tenth, and at most by a factor of two.", "Scattering by the defect's spin, or by its hopping between equivalent distortions, is left out.", "Spin–orbit coupling is left out.", "In r²SCAN, the added resistivity at 1e20 per cm³ changes by 0.75% without the finest mesh of wavevectors, by relaxation times, and by 2.8% if the second neighbours' own force constants come from the strain alone.", "The pure crystal's own force constants and scattering rates were calculated once beforehand, in 113 core-hours, which the runs below leave out.", "VASP prints its BRMIX warning once in a charged cell's first, rough run, since that starts from neutral atoms' density. That one is harmless."], "on PBEsol": ["Its own relaxation had first stopped on a saddle point, as its force constants showed. Pushed off that and relaxed again, it ended 0.025 eV lower, and that is the structure used.", "Its highest filled level lies only 0.15 eV below the lowest empty one of that spin. The force constants are sensitive to that gap, and phonons may also scatter by exciting the electrons, which is left out."]}, "run_times": ["r²SCAN relaxation in VASP, 5 runs (64 to 216 atoms): 714 to 1,887 s each on 32 vCPUs (AMD EPYC, Intel Xeon).", "r²SCAN relaxation in VASP (64 atoms): 146 s on 16 vCPUs (AMD EPYC).", "r²SCAN force constants in VASP, 2 runs (64 atoms): 2,308 to 2,345 s each on 16 vCPUs (AMD EPYC, Intel Xeon).", "the change in the force constants, and the supercell's stability, 6 runs: 1 to 2 s each on 4 vCPUs (AMD EPYC, Intel Xeon).", "r²SCAN force constants in VASP, 4 runs (216 atoms): 2,406 to 3,304 s each on 32 vCPUs (AMD EPYC, Intel Xeon).", "the T-matrix, and the Boltzmann equation in phono3py, 3 runs: 338 to 470 s each on 16 vCPUs (AMD EPYC).", "the scattering's phase shifts, for any resonances, 3 runs: 81 to 88 s each on 16 vCPUs (AMD EPYC, Intel Xeon).", "HSE06 relaxation in VASP, 2 runs (64 atoms): 998 to 1,596 s each on 16 vCPUs (AMD EPYC, Intel Xeon).", "HSE06 single point, with the orbitals' phases, in VASP (64 atoms): 511 s on 16 vCPUs (Intel Xeon).", "HSE06 force constants in VASP, 4 runs (64 atoms): 2,648 to 5,787 s each on 16 vCPUs (AMD EPYC, Intel Xeon).", "PBEsol relaxation in VASP, 3 runs (64 atoms): 161 to 1,032 s each on 16 vCPUs (AMD EPYC, Intel Xeon).", "PBEsol force constants in VASP, 3 runs (64 atoms): 293 to 849 s each on 16 vCPUs (AMD EPYC, Intel Xeon)."]}